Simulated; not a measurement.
{"formula": "K3Cu2PuCl9", "space_group": "C2/m", "property": "band gap", "method": {"name": "HSE06, without phonons or spin–orbit coupling", "program": "dft"}, "notes": ["HSE06 exaggerates a metal's splitting of the spins, and can make a half-metal of one that really has no such gap, or no moments.", "The calculation keeps the crystal's symmetry, so it could miss a gap that needs orbitals or charges to order, or atoms to pair.", "The remaining notes are on the crystal's structure and ground state.", "r²SCAN binds monovalent Cu in halides too weakly against divalent Cu and the metal, by 0.3 to 0.5 eV for each Cu atom in our tests against measurement. So it makes the real CuCl, CuBr and CuI unstable, and halides with less Cu too stable.", "A partly filled 5f shell has several states in r²SCAN, and a calculation can end in one that is up to 0.1 eV per atom above the lowest, with another gap and another ranking of the magnetic orders. An order of the 5f electrons can distort a crystal far more here than it really does: in our tests it strained a cubic one by 3.5%.", "r²SCAN puts the filled 5f levels of plutonium too high and the empty ones too low, which can close a gap, and then makes its magnetic order unreliable.", "Without a U, r²SCAN+rVV10 can turn an insulating oxide or halide with moments into a metal.", "r²SCAN+rVV10 can give a metal moments that are too large, or that the real one lacks, and can choose the wrong order."], "caution": "Some of these results are doubtful; see the notes after them.", "values": {"band_gap_eV": 0.0, "gap_of_one_spin_eV": 4.9}, "structure": {"cell": {"a": 12.513, "b": 6.884, "c": 8.962, "beta": 92.78}, "sites": [["K", "2a", 0, 0, 0], ["K", "4i", 0.3311, 0, 0.72], ["Cu", "4i", 0.3356, 0, 0.1411], ["Pu", "2c", 0, 0, 0.5], ["Cl", "2b", 0, 0.5, 0], ["Cl", "4e", 0.25, 0.25, 0], ["Cl", "4i", 0.1463, 0, 0.2981], ["Cl", "8j", 0.1057, 0.2633, 0.6667]], "relaxed_in": "r²SCAN+rVV10", "starting_structure": "a calculated one from the Alexandria database"}, "ground_state": {"method": "r²SCAN+rVV10", "program": "dft", "energy_above_hull_meV_per_atom": 58, "band_gap_eV": 0.0, "band_gap_with_spin_orbit_eV": 0.0, "magnetic_order": "ferrimagnetic"}, "notes_on_the_results": {"notes": ["The bands touch, cross or nearly do, so any gap is under 0.05 eV.", "The band edges aren't followed once the gap has closed, so how far the bands overlap or have crossed is unknown.", "It is a half-metal in HSE06: the minority spin has a gap of 4.90 eV, with the Fermi level about 1.2 eV above the gap's lower edge.", "In r²SCAN+rVV10 it is a half-metal too.", "The remaining notes are on the crystal's structure and ground state.", "The crystal's relaxation began in space group P-3m1 with 15 atoms in the primitive cell, and didn't keep that symmetry.", "The ground state's moments on plutonium are the spins alone, without the orbital moments that spin–orbit coupling brings. The real moments on plutonium, and their order, may be quite different, or they may vanish.", "Spin–orbit coupling takes the ground state's density of states at the Fermi level from 0.23 to 0.31 per eV per atom."], "on_the_method": {"known_error": "In our tests HSE06 and r²SCAN disagreed on which magnets are half-metals, as on Co₂MnSi and Co₂FeSi, and we have no test of one spin's gap against measurement."}}, "run_times": {"this_property": ["HSE06 single point with band energies, 4 runs (15 atoms, 48 k-points, spin-polarised): from 12 min (bands at 7 k-points) to 25 min (bands at 12 k-points) on 32 vCPUs, summing to 81 min.", "PBEsol+U single point, 2 runs (15 atoms, 9 k-points, spin-polarised): 18 to 49 s each on 4 vCPUs (Intel Xeon).", "PBEsol+U search for the lowest filling of the orbitals (15 atoms, 9 k-points, spin-polarised, light settings): 85 s on 4 vCPUs (Intel Xeon).", "Together these used 43 vCPU-hours."]}}